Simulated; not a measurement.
{"formula": "Sc2NiPtC", "space_group": "P4/mmm", "property": "plasma frequency and Fermi velocity", "method": {"name": "r²SCAN", "program": "The DFT code and BoltzTraP2 26.3.1", "known_error": "In our tests on 28 metals, its plasma frequencies missed the measured ones by 13% in the median and were mostly too high, most of all in the magnets Fe and FeSn, at 1.7 and 2.6 times the measured."}, "notes": ["BoltzTraP2 interpolated the bands from 4279 irreducible k-points. The sums over the Fermi surface are at 300 K, without spin–orbit coupling. The plasma frequency is Drude's, unscreened. All electrons are taken to have one mean free path λ, which isn't calculated. Correlations that make electrons heavier are left out."], "structure": {"cell": {"a": 4.556, "c": 3.585}, "sites": [["Sc", "2e", 0, 0.5, 0.5], ["Ni", "1a", 0, 0, 0], ["Pt", "1c", 0.5, 0.5, 0], ["C", "1b", 0, 0, 0.5]], "relaxed_in": "r²SCAN", "starting_structure": "a calculated one from the Alexandria database"}, "values": {"plasma_frequency_eV": 3.78, "rms_fermi_velocity_1e5_m_per_s": 3.82, "resistivity_times_mean_free_path_1e-16_ohm_m2": 14.9, "lowest_plasma_frequency_eV": 3.45, "highest_plasma_frequency_eV": 4.37, "resistivity_times_mean_free_path_along_best_axis_1e-16_ohm_m2": 10.2, "resistivity_times_mean_free_path_along_worst_axis_1e-16_ohm_m2": 19.4}, "ground_state": {"method": "r²SCAN", "program": "dft", "energy_above_hull_meV_per_atom": 73, "magnetic_order": "none"}, "notes_on_the_results": {"notes": ["The plasma frequency is 3.45 eV in the ab plane and 4.37 along c, with a root mean square of 3.78. On their own k-mesh, these sums have 0.56 states per eV and atom at the Fermi level.", "The resistivity times λ is 19.4 × 10⁻¹⁶ Ω m² in the ab plane and 10.2 along c, with a harmonic mean of 14.9."]}, "run_times": {"this_property": ["r²SCAN single point with band energies, 6 runs (5 atoms, 588 k-points): from 8 s (bands at 100 k-points) to 13 s (bands at 320 k-points) on 4 vCPUs (AMD EPYC), summing to 63 s.", "r²SCAN single point with band energies, 4 runs (5 atoms, 588 k-points): from 8 s (bands at 612 k-points) to 15 s (bands at 2,140 k-points) on 16 vCPUs (AMD EPYC), summing to 45 s.", "BoltzTraP2, band interpolation and Boltzmann transport, 4 runs (5 atoms, 5 bands): from 7 s (100 irreducible k-points) to 22 s (1,639 irreducible k-points) on 4 vCPUs (Intel Xeon), summing to 45 s.", "BoltzTraP2, band interpolation and Boltzmann transport (5 atoms, 5 bands, 4,279 irreducible k-points): 83 s on 32 vCPUs (Intel Xeon).", "Together these used 63 vCPU-minutes."]}}